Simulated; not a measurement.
{"subject": "Diffusion of one Ir adatom on Pt(111) under 1.5% of biaxial tension", "series": ["Adatoms on Pt(111) under 1.5% of biaxial tension, in which the adatom changes", "Ir adatoms on Pt(111), under strain, in which the biaxial strain changes"], "substrate": "The cell has Pt₆₄ and one adatom, in 11.25 × 11.25 Å at 60°, and is 22.3 Å high. It was cut from the fcc crystal (a = 3.918 Å in PBEsol), with close-packed rows along x, and its lowest 32 atoms are held. The clean slab was relaxed in each semilocal method, also from one random shake, which found nothing lower by over 0.02 eV. No other reconstruction was tried, whatever the real face does.", "method": {"PBEsol": "Plane-wave PAW in the DFT code, with a cutoff of 420 eV (the middle of a smooth one), 3 × 3 k-points centred on Γ, Gaussian smearing of 0.15 eV extrapolated to zero, and a dipole correction. Spin is collinear, with a free moment. Each site and saddle is converged to 0.03 eV/Å on DFT's own forces, and each saddle's DFT curvature along its path is negative or nearly zero, unless a doubt says otherwise. Forces had an SCF tolerance of 1e-6 eV an atom, which is looser than the default. Each energy had the default, and the program's search for lower electronic states. In a magnetic slab that search keeps the order of the slab's moments.", "r²SCAN+rVV10": "Converged in the same way at its own lattice constant (+0.2%), with a cutoff of 570 eV. Its points began at PBEsol's, and it had no search of its own for other sites or paths.", "RPBE": "Converged in the same way at its own lattice constant (+1.9%), with a cutoff of 420 eV. Its points began at PBEsol's, and it had no search of its own for other sites or paths.", "search": "The learned potential PET-MAD-S v1.6.0 and then PET-OMAD-S v1.0.0, corrected to this case's 14 PBEsol points, proposed the structures. From 6 unlike places it found 2 sites and traced 2 paths between sites, and 4 exchanges with one surface atom, of which DFT followed the lowest if it came within about 0.6 eV of the hops. Every energy here is DFT's, but which sites a saddle joins, and the stability of each point in other directions, rest on that corrected potential. An exchange that DFT didn't follow can still end far below the adatom's lowest site.", "left_out": "The energies have no zero-point or thermal part, and no spin–orbit coupling. The cell is neutral, and the surface has no defects but those named."}, "known_errors": ["No measurement on a strained, capped, alloyed or partly covered metal was compared. Against 87 measured barriers on flat faces, mostly of metals, r²SCAN+rVV10's median error is 26% (0.08 eV), more often too high than too low, which misses our mark of 20%. Between cases that share an adatom or a substrate and differ by over 0.1 eV, it has the right order in 169 of 186 pairs, with a mean error of 47% of the mean difference. The measurements have errors too, and those of different laboratories sometimes differ severalfold. On the 67 that all three have, the median errors are 25% in r²SCAN+rVV10, 26% in PBEsol and 19% in RPBE.", "Against 26 measured adsorption energies of metal atoms, nearly all on metals, r²SCAN+rVV10's median error is 26% (0.53 eV; always guessing the measured median gives 15%), and it binds too strongly in 21. That misses our mark of 10%.", "A harder search from other starts, begun on another potential, was made for 24 random cases of this sort. It changed none of 31 barriers by over 0.03 eV, and 2 more had a value in only one of the searches. Rearranged structures are only met by chance, and it met one over 0.1 eV below the usual search's lowest in 1 of those cases. In one its lowest site was 1.6 eV (20%) higher.", "In 15 random cases on flat metals, two more layers with a finer k-mesh and more vacuum changed barriers by a mean of 0.01 eV (2% of their mean size) and at most 0.03 eV, and adsorption energies by a mean of 0.04 eV (1% or less of their mean size) and at most 0.14 eV. In 1 case the larger cell gave no barrier. In one more the two cells' lowest sites were unlike structures, 2.8 eV apart.", "In 11 random cases on flat metals, a wider cell changed barriers by a mean of 0.01 eV (3% of their mean size) and at most 0.07 eV, and adsorption energies by a mean of 0.04 eV (1% of their mean size) and at most 0.11 eV. In one more the two cells' lowest sites were unlike structures, 1.1 eV apart."], "meanings": "An adsorption energy is from the clean slab and the free atom, and is negative where the atom binds. A barrier for hopping is the highest saddle on the lowest route that was found from the adatom's lowest site to a copy of it, less that site's energy. A structure counts as rearranged, and not as a site, if an atom of the slab has left its place, or if the adatom lies over 2 Å below where it would touch the slab from above (by covalent radii).", "doubts": ["Some of these results are doubtful; see the notes after them."], "energies_eV": {"barrier for hopping, in the easiest direction": {"PBEsol": 0.515, "r²SCAN+rVV10": 0.526, "RPBE": 0.493}, "adsorption energy": {"PBEsol": -5.941, "r²SCAN+rVV10": -5.337, "RPBE": -4.624}}, "agreement_between_methods": ["The barrier for hopping spans 0.033 eV among these 3 methods, or 6% of their mean size.", "The adsorption energy spans 1.317 eV among these 3 methods, or 25% of their mean size.", "They agree on the sign of each energy that more than one of them gives."], "rates_per_second": {"about": "At 25, 100, 250 and 400 °C, for crossing one copy of that saddle from the site that its barrier counts from, by transition-state theory with no tunnelling or recrossing. Every method takes PBEsol's prefactors, which treat the adatom alone, on a held slab, as a quantum harmonic oscillator. The prefactors haven't been checked against measurements, and an error of 0.1 eV in a barrier changes a rate 49-fold at 25 °C and 5.6-fold at 400 °C.", "hopping, in the easiest direction": {"prefactor": "3.5e12, 3.5e12, 3.5e12, 3.5e12 (from vibrations of 3.8, 3.8 and 4.1 THz at the site, and 4.0 and 4.4 THz across the saddle)", "PBEsol": "6.9e3, 3.9e5, 3.8e7, 4.9e8", "r²SCAN+rVV10": "4.5e3, 2.8e5, 3.0e7, 4.0e8", "RPBE": "1.6e4, 7.7e5, 6.2e7, 7.1e8", "fastest_over_slowest": "3.6, 2.8, 2.1, 1.8"}}, "routes_in_PBEsol": {"barrier for hopping, in the easiest direction": "Routes of this height span the whole plane. On the corrected potential one of them has 2 moves, of 1.6 and 1.6 Å, and advances by (1.4, -2.4) Å."}, "sites_and_saddles_in_PBEsol": {"lowest site": {"place": "an fcc hollow (above no atom of the second layer)", "nearest_neighbours_A": "3 Pt at 2.40", "height_over_the_clean_slab's_outermost_atom_A": 1.53, "most_displaced_atom_of_the_slab": "Pt, by 0.32 Å", "adatom's_Bader_charge_e": 0.09, "adatom's_Hirshfeld_moment_muB": 0.0, "change_in_the_work_function_eV": -0.35, "atoms_around_the_adatom_A": "Ir 0.00 0.00 0.00; Pt -1.67 -0.96 -1.43; Pt 0.00 1.93 -1.44; Pt 1.67 -0.96 -1.44; Pt 0.00 -3.25 -1.52; Pt 2.82 1.63 -1.52; Pt -2.82 1.63 -1.52; Pt -1.38 0.80 -3.67; Pt 0.00 -1.59 -3.67; Pt 1.38 0.80 -3.67"}, "saddle of the hop": {"energy_over_the_lowest_site_eV": 0.515, "place": "a bridge", "nearest_neighbours_A": "2 Pt at 2.40, 1 Pt at 2.73, 1 Pt at 2.86", "height_over_the_clean_slab's_outermost_atom_A": 1.66, "most_displaced_atom_of_the_slab": "Pt, by 0.31 Å", "adatom's_Bader_charge_e": 0.1, "adatom's_Hirshfeld_moment_muB": 0.94, "cell's_moment_muB": 1.75, "change_in_the_work_function_eV": -0.4, "adatom's_rough_share_of_the_motion_along_the_path": 0.83, "atoms_around_the_adatom_A": "Ir 0.00 0.00 0.00; Pt 0.92 1.44 -1.68; Pt -0.79 -1.52 -1.68; Pt -1.97 1.14 -1.51; Pt 2.08 -1.20 -1.56; Pt -0.62 0.36 -3.80; Pt -0.65 3.68 -1.67; Pt -3.51 -1.27 -1.67; Pt 0.79 -3.75 -1.66; Pt 3.64 1.20 -1.66"}, "other site 1": {"energy_over_the_lowest_site_eV": 0.282, "place": "an hcp hollow (above an atom of the second layer)", "nearest_neighbours_A": "3 Pt at 2.41", "height_over_the_clean_slab's_outermost_atom_A": 1.55, "most_displaced_atom_of_the_slab": "Pt, by 0.30 Å", "adatom's_Bader_charge_e": 0.11, "adatom's_Hirshfeld_moment_muB": 0.47, "cell's_moment_muB": 0.99, "change_in_the_work_function_eV": -0.36, "atoms_around_the_adatom_A": "Ir 0.00 0.00 0.00; Pt 1.65 0.95 -1.47; Pt 0.00 -1.91 -1.47; Pt -1.65 0.95 -1.47; Pt 2.81 -1.62 -1.55; Pt 0.00 3.25 -1.55; Pt -2.81 -1.63 -1.55; Pt 0.00 0.00 -3.62"}}, "clean_surface": {"work_function_eV": {"PBEsol": 5.78, "r²SCAN+rVV10": 5.76, "RPBE": 5.51}, "top_layer's_d_band_centre_from_the_Fermi_level_eV": {"PBEsol": {"Pt": -2.26}}, "largest_Hirshfeld_moment_of_an_atom_muB": {"PBEsol": 0.0, "r²SCAN+rVV10": 0.37, "RPBE": 0.0}}, "free_atom": {"moment_muB": {"PBEsol": 3.0, "r²SCAN+rVV10": 3.0, "RPBE": 3.0}}, "notes_on_the_results": {"doubts": ["For the clean slab, the program warned in RPBE that it couldn't rule out a lower magnetic state.", "The methods give the adatom unlike spins at its lowest site, with 0.0 μB in PBEsol, 1.3 μB in r²SCAN+rVV10 and 0.7 μB in RPBE.", "The clean slab is magnetic in r²SCAN+rVV10 (up to 0.37 μB on an atom), but not in PBEsol and RPBE. That magnetism may be an error of the functional, which its values then carry."]}, "run_times": ["r²SCAN+rVV10 relaxation of a bulk metal in the DFT code (1 atoms): 10 s on 8 vCPUs (AMD EPYC).", "r²SCAN+rVV10 relaxation of a clean slab (64 atoms): 1,357 s on 16 vCPUs (AMD EPYC).", "PBEsol relaxation of a bulk metal in the DFT code (1 atoms): 7 s on 8 vCPUs (AMD EPYC).", "PBEsol relaxation of a clean slab, 2 runs (64 atoms): 146 to 614 s each on 16 vCPUs (Intel Xeon).", "search for sites and paths on the learned potential PET-MAD-S v1.6.0 (65 atoms): 288 s on 8 vCPUs (AMD EPYC).", "PBEsol single points that steer the search in the DFT code, 4 runs (65 atoms): 16 to 29 s each on one H100.", "search for sites and paths on the learned potential PET-OMAD-S v1.0.0, corrected to the DFT points so far, 2 runs (65 atoms): 121 to 181 s each on 8 vCPUs (AMD EPYC).", "PBEsol points that settle a minimum, and its search for lower states, in the DFT code, 2 runs (65 atoms): 27 to 35 s each on one H100.", "PBEsol points that settle a saddle, and its search for lower states, in the DFT code (65 atoms): 34 s on one H100.", "PBEsol single point of a clean slab, with the search for lower states, in the DFT code (64 atoms): 325 s on 16 vCPUs (Intel Xeon).", "PBEsol states of a free atom in the DFT code (1 atoms): 30 s on 8 vCPUs (AMD EPYC).", "PBEsol single points for the adatom's vibrations in the DFT code, 2 runs (65 atoms): 19 to 28 s each on one H100.", "r²SCAN+rVV10 single point of a clean slab, with the search for lower states, in the DFT code (64 atoms): 622 s on 16 vCPUs (Intel Xeon).", "r²SCAN+rVV10 states of a free atom in the DFT code (1 atoms): 242 s on 8 vCPUs (AMD EPYC).", "r²SCAN+rVV10 points that settle a minimum, and its search for lower states, in the DFT code, 2 runs (65 atoms): 46 to 56 s each on one H100.", "r²SCAN+rVV10 points that settle a saddle, and its search for lower states, in the DFT code (65 atoms): 64 s on one H100.", "RPBE relaxation of a bulk metal in the DFT code (1 atoms): 8 s on 8 vCPUs (AMD EPYC).", "RPBE relaxation of a clean slab, 2 runs (64 atoms): 55 to 2,091 s each on 16 vCPUs (AMD EPYC, Intel Xeon).", "RPBE single point of a clean slab, with the search for lower states, in the DFT code (64 atoms): 738 s on 16 vCPUs (AMD EPYC).", "RPBE states of a free atom in the DFT code (1 atoms): 49 s on 8 vCPUs (AMD EPYC).", "RPBE points that settle a minimum, and its search for lower states, in the DFT code, 2 runs (65 atoms): 31 to 43 s each on one H100.", "RPBE points that settle a saddle, and its search for lower states, in the DFT code (65 atoms): 34 s on one H100."]}